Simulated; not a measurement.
{"series": "Core levels of the products of the adsorption of GaMe3 on the metals, nitrides and oxides that meet in selective deposition", "what_changes": "the surface", "about": "These values are gathered from the members' own records, and the series may have further members that aren't given here. A pair of members is compared in the methods that have both. The methods disagree on it if two put it in opposite orders, each by more than any stated margin, and it's otherwise too close to tell if one is within that margin. Signs are counted likewise. A percentage is null where the mean size is within the margin. Agreement between methods doesn't show that they're right.", "quantities": [{"quantity": "Ga 2p3/2 binding energy from the Fermi level, in eV", "methods_and_checks": ["Plane-wave PAW DFT in VASP 6.6.1, as the difference of total energies with and without a core hole, corrected on a surface for the hole's periodic images. Each functional takes the same structure, which r²SCAN+rVV10 in our DFT code relaxed, mostly from a learned potential's proposal. Each element's binding energies are tied to one measured line, so the functionals' agreement on their size shows little, and it's their changes between members that test them. The runs have a frozen core, and on our test molecules r²SCAN's 2p shifts of Al, Si, P and S were on average 6 to 7% larger than all-electron PySCF's, by up to 0.6 eV, and some metals' were off by as large a share or more. A small shift whose initial- and final-state parts nearly cancel can be off by a larger one. A member with unlike atoms of an element gives the sort that its note names. Unless the quantity names an element, that atom can be of another element from one member to the next, as the one that binds comes first. Outside metals each face has its own zero, its vacuum level, so a change of binding energy between faces includes that of their potentials, and spectra wouldn't show it as it stands. Members can differ in their site and coverage, and their own records have the known errors."], "members": [{"member": "bare Co(0001)", "note": "2p3/2 of Ga in CH3Ga, bonded to C, and to 3 Co of the surface; its sort is unchecked against measurements", "r²SCAN": 1116.37, "RPBE": 1116.31, "PBEsol": 1116.29}, {"member": "bare Ru(0001)", "note": "2p3/2 of Ga in CH3Ga, bonded to C, and to 3 Ru of the surface; its sort is unchecked against measurements", "r²SCAN": 1116.04, "RPBE": 1116.08, "PBEsol": 1116.07}, {"member": "Ru(0001), with a quarter layer of O in hcp hollows (2×2)", "note": "2p3/2 of Ga in CH3Ga, bonded to C, and to 3 Ru of the surface; its sort is unchecked against measurements", "r²SCAN": 1116.22, "RPBE": 1116.23, "PBEsol": 1116.2}, {"member": "bare Mo(110)", "note": "2p3/2 of Ga in CH3Ga, bonded to C, and to 4 Mo of the surface; its sort is unchecked against measurements", "r²SCAN": 1115.79, "RPBE": 1115.84, "PBEsol": 1115.85}, {"member": "Mo(110), with half a layer of O in threefold hollows (2×1)", "note": "2p3/2 of Ga in C2H6Ga, bonded to 2 C, and to 2 O of the surface; its sort is unchecked against measurements", "r²SCAN": 1117.45, "RPBE": 1117.37, "PBEsol": 1117.3}, {"member": "bare W(110)", "note": "2p3/2 of Ga in CH3Ga, bonded to C, and to 4 W of the surface; its sort is unchecked against measurements", "r²SCAN": 1115.75, "RPBE": 1115.81, "PBEsol": 1115.82}], "agreement": {"margin": 0.1, "all methods": {"on_each_member's_sign": {"agree": 6, "disagree": 0}, "on_each_pair's_order": {"agree": 13, "disagree": 0, "too_close_to_tell": 2}}, "RPBE against r²SCAN": {"on_each_member's_sign": {"agree": 6, "disagree": 0}, "on_each_pair's_order": {"agree": 13, "disagree": 0, "too_close_to_tell": 2}, "mean_difference": 0.00333, "mean_absolute_difference_as_percent_of_the_mean_size": 0.0, "mean_absolute_difference_in_changes_between_members_as_percent_of_their_mean_size": 10.2}, "PBEsol against r²SCAN": {"on_each_member's_sign": {"agree": 6, "disagree": 0}, "on_each_pair's_order": {"agree": 13, "disagree": 0, "too_close_to_tell": 2}, "mean_difference": -0.015, "mean_absolute_difference_as_percent_of_the_mean_size": 0.0, "mean_absolute_difference_in_changes_between_members_as_percent_of_their_mean_size": 15.1}}}, {"quantity": "shift from free GaMe3's Ga bonded to 3 C, in eV", "methods_and_checks": ["Plane-wave PAW DFT in VASP 6.6.1, as the difference of total energies with and without a core hole, corrected on a surface for the hole's periodic images. Each functional takes the same structure, which r²SCAN+rVV10 in our DFT code relaxed, mostly from a learned potential's proposal. Each element's binding energies are tied to one measured line, so the functionals' agreement on their size shows little, and it's their changes between members that test them. The runs have a frozen core, and on our test molecules r²SCAN's 2p shifts of Al, Si, P and S were on average 6 to 7% larger than all-electron PySCF's, by up to 0.6 eV, and some metals' were off by as large a share or more. A small shift whose initial- and final-state parts nearly cancel can be off by a larger one. A member with unlike atoms of an element gives the sort that its note names. Unless the quantity names an element, that atom can be of another element from one member to the next, as the one that binds comes first. Outside metals each face has its own zero, its vacuum level, so a change of binding energy between faces includes that of their potentials, and spectra wouldn't show it as it stands. Members can differ in their site and coverage, and their own records have the known errors."], "members": [{"member": "bare Co(0001)", "note": "2p3/2 of Ga in CH3Ga, bonded to C, and to 3 Co of the surface; counted from free GaMe3's Ga bonded to 3 C; its sort is unchecked against measurements", "r²SCAN": -1.77, "RPBE": -1.92, "PBEsol": -1.68}, {"member": "bare Ru(0001)", "note": "2p3/2 of Ga in CH3Ga, bonded to C, and to 3 Ru of the surface; counted from free GaMe3's Ga bonded to 3 C; its sort is unchecked against measurements", "r²SCAN": -2.07, "RPBE": -2.07, "PBEsol": -1.83}, {"member": "Ru(0001), with a quarter layer of O in hcp hollows (2×2)", "note": "2p3/2 of Ga in CH3Ga, bonded to C, and to 3 Ru of the surface; counted from free GaMe3's Ga bonded to 3 C; its sort is unchecked against measurements", "r²SCAN": -1.73, "RPBE": -1.75, "PBEsol": -1.57}, {"member": "bare Mo(110)", "note": "2p3/2 of Ga in CH3Ga, bonded to C, and to 4 Mo of the surface; counted from free GaMe3's Ga bonded to 3 C; its sort is unchecked against measurements", "r²SCAN": -2.73, "RPBE": -2.72, "PBEsol": -2.48}, {"member": "Mo(110), with half a layer of O in threefold hollows (2×1)", "note": "2p3/2 of Ga in C2H6Ga, bonded to 2 C, and to 2 O of the surface; counted from free GaMe3's Ga bonded to 3 C; its sort is unchecked against measurements", "r²SCAN": -0.62, "RPBE": -0.73, "PBEsol": -0.62}, {"member": "bare W(110)", "note": "2p3/2 of Ga in CH3Ga, bonded to C, and to 4 W of the surface; counted from free GaMe3's Ga bonded to 3 C; its sort is unchecked against measurements", "r²SCAN": -2.49, "RPBE": -2.52, "PBEsol": -2.34}, {"member": "Si(100)-(2×1), with one H on each dimer atom", "note": "2p3/2 of Ga in C2H6Ga, bonded to 2 C, and to Si of the surface; counted from free GaMe3's Ga bonded to 3 C; its sort is unchecked against measurements", "r²SCAN": -1.18, "HSE06": -1.18, "PBEsol": -1.24}, {"member": "amorphous SiO₂ with 4.1 Si–CH₃ per nm²", "note": "2p3/2 of Ga in C2H6Ga, bonded to 2 C, and to O of the surface; counted from free GaMe3's Ga bonded to 3 C; its sort is unchecked against measurements", "r²SCAN": 0.0, "HSE06": 0.05, "PBEsol": -0.09}], "agreement": {"margin": 0.1, "all methods": {"on_each_member's_sign": {"agree": 7, "disagree": 0, "too_close_to_tell": 1}, "on_each_pair's_order": {"agree": 27, "disagree": 0, "too_close_to_tell": 1}}, "PBEsol against r²SCAN": {"on_each_member's_sign": {"agree": 7, "disagree": 0, "too_close_to_tell": 1}, "on_each_pair's_order": {"agree": 27, "disagree": 0, "too_close_to_tell": 1}, "mean_difference": 0.0925, "mean_absolute_difference_as_percent_of_the_mean_size": 8.3, "mean_absolute_difference_in_changes_between_members_as_percent_of_their_mean_size": 14.2}, "RPBE against r²SCAN": {"on_each_member's_sign": {"agree": 6, "disagree": 0}, "on_each_pair's_order": {"agree": 14, "disagree": 0, "too_close_to_tell": 1}, "mean_difference": -0.05, "mean_absolute_difference_as_percent_of_the_mean_size": 2.8, "mean_absolute_difference_in_changes_between_members_as_percent_of_their_mean_size": 8.7}, "HSE06 against r²SCAN": {"on_each_member's_sign": {"agree": 1, "disagree": 0, "too_close_to_tell": 1}, "on_each_pair's_order": {"agree": 1, "disagree": 0}, "mean_difference": 0.025, "mean_absolute_difference_as_percent_of_the_mean_size": 4.2, "mean_absolute_difference_in_changes_between_members_as_percent_of_their_mean_size": 4.2}}}, {"quantity": "C 1s binding energy from the Fermi level, in eV", "methods_and_checks": ["Plane-wave PAW DFT in VASP 6.6.1, as the difference of total energies with and without a core hole, corrected on a surface for the hole's periodic images. Each functional takes the same structure, which r²SCAN+rVV10 in our DFT code relaxed, mostly from a learned potential's proposal. Each element's binding energies are tied to one measured line, so the functionals' agreement on their size shows little, and it's their changes between members that test them. The runs have a frozen core, and on our test molecules r²SCAN's 2p shifts of Al, Si, P and S were on average 6 to 7% larger than all-electron PySCF's, by up to 0.6 eV, and some metals' were off by as large a share or more. A small shift whose initial- and final-state parts nearly cancel can be off by a larger one. A member with unlike atoms of an element gives the sort that its note names. Unless the quantity names an element, that atom can be of another element from one member to the next, as the one that binds comes first. Outside metals each face has its own zero, its vacuum level, so a change of binding energy between faces includes that of their potentials, and spectra wouldn't show it as it stands. Members can differ in their site and coverage, and their own records have the known errors."], "members": [{"member": "bare Co(0001)", "note": "1s of C in CH3, bonded to 3 H, and to 3 Co of the surface; its sort is unchecked against measurements", "r²SCAN": 283.86, "RPBE": 283.95, "PBEsol": 284.0}, {"member": "bare Ru(0001)", "note": "1s of C in CH3, bonded to 3 H, and to 3 Ru of the surface; its sort is unchecked against measurements", "r²SCAN": 284.15, "RPBE": 284.22, "PBEsol": 284.27}, {"member": "Ru(0001), with a quarter layer of O in hcp hollows (2×2)", "note": "1s of C in CH3, bonded to 3 H, and to Ru of the surface; its sort is unchecked against measurements", "r²SCAN": 282.42, "RPBE": 282.55, "PBEsol": 282.58}, {"member": "bare Mo(110)", "note": "1s of C in CH3, bonded to 3 H, and to 3 Mo of the surface; its sort is unchecked against measurements", "r²SCAN": 284.12, "RPBE": 284.18, "PBEsol": 284.24}, {"member": "Mo(110), with half a layer of O in threefold hollows (2×1)", "note": "1s of C in CH3, bonded to 3 H, and to 3 Mo of the surface; its sort is unchecked against measurements", "r²SCAN": 283.76, "RPBE": 283.85, "PBEsol": 283.91}, {"member": "bare W(110)", "note": "1s of C in CH3, bonded to 3 H, and to 3 W of the surface; its sort is unchecked against measurements", "r²SCAN": 284.37, "RPBE": 284.43, "PBEsol": 284.49}], "agreement": {"margin": 0.1, "all methods": {"on_each_member's_sign": {"agree": 6, "disagree": 0}, "on_each_pair's_order": {"agree": 13, "disagree": 0, "too_close_to_tell": 2}}, "RPBE against r²SCAN": {"on_each_member's_sign": {"agree": 6, "disagree": 0}, "on_each_pair's_order": {"agree": 13, "disagree": 0, "too_close_to_tell": 2}, "mean_difference": 0.0833, "mean_absolute_difference_as_percent_of_the_mean_size": 0.0, "mean_absolute_difference_in_changes_between_members_as_percent_of_their_mean_size": 4.1}, "PBEsol against r²SCAN": {"on_each_member's_sign": {"agree": 6, "disagree": 0}, "on_each_pair's_order": {"agree": 13, "disagree": 0, "too_close_to_tell": 2}, "mean_difference": 0.135, "mean_absolute_difference_as_percent_of_the_mean_size": 0.0, "mean_absolute_difference_in_changes_between_members_as_percent_of_their_mean_size": 2.8}}}, {"quantity": "shift from free GaMe3's C bonded to 3 H and Ga, in eV", "methods_and_checks": ["Plane-wave PAW DFT in VASP 6.6.1, as the difference of total energies with and without a core hole, corrected on a surface for the hole's periodic images. Each functional takes the same structure, which r²SCAN+rVV10 in our DFT code relaxed, mostly from a learned potential's proposal. Each element's binding energies are tied to one measured line, so the functionals' agreement on their size shows little, and it's their changes between members that test them. The runs have a frozen core, and on our test molecules r²SCAN's 2p shifts of Al, Si, P and S were on average 6 to 7% larger than all-electron PySCF's, by up to 0.6 eV, and some metals' were off by as large a share or more. A small shift whose initial- and final-state parts nearly cancel can be off by a larger one. A member with unlike atoms of an element gives the sort that its note names. Unless the quantity names an element, that atom can be of another element from one member to the next, as the one that binds comes first. Outside metals each face has its own zero, its vacuum level, so a change of binding energy between faces includes that of their potentials, and spectra wouldn't show it as it stands. Members can differ in their site and coverage, and their own records have the known errors."], "members": [{"member": "bare Co(0001)", "note": "1s of C in CH3, bonded to 3 H, and to 3 Co of the surface; counted from free GaMe3's C bonded to 3 H and Ga; its sort is unchecked against measurements", "r²SCAN": -0.7, "RPBE": -0.83, "PBEsol": -0.58}, {"member": "bare Ru(0001)", "note": "1s of C in CH3, bonded to 3 H, and to 3 Ru of the surface; counted from free GaMe3's C bonded to 3 H and Ga; its sort is unchecked against measurements", "r²SCAN": -0.38, "RPBE": -0.47, "PBEsol": -0.23}, {"member": "Ru(0001), with a quarter layer of O in hcp hollows (2×2)", "note": "1s of C in CH3, bonded to 3 H, and to Ru of the surface; counted from free GaMe3's C bonded to 3 H and Ga; its sort is unchecked against measurements", "r²SCAN": -1.95, "RPBE": -1.99, "PBEsol": -1.79}, {"member": "bare Mo(110)", "note": "1s of C in CH3, bonded to 3 H, and to 3 Mo of the surface; counted from free GaMe3's C bonded to 3 H and Ga; its sort is unchecked against measurements", "r²SCAN": -0.82, "RPBE": -0.93, "PBEsol": -0.7}, {"member": "Mo(110), with half a layer of O in threefold hollows (2×1)", "note": "1s of C in CH3, bonded to 3 H, and to 3 Mo of the surface; counted from free GaMe3's C bonded to 3 H and Ga; its sort is unchecked against measurements", "r²SCAN": -0.72, "RPBE": -0.81, "PBEsol": -0.61}, {"member": "bare W(110)", "note": "1s of C in CH3, bonded to 3 H, and to 3 W of the surface; counted from free GaMe3's C bonded to 3 H and Ga; its sort is unchecked against measurements", "r²SCAN": -0.29, "RPBE": -0.44, "PBEsol": -0.27}, {"member": "Si(100)-(2×1), with one H on each dimer atom", "note": "1s of C in CH3, bonded to 3 H, and to Si of the surface; counted from free GaMe3's C bonded to 3 H and Ga; its sort is unchecked against measurements", "r²SCAN": -0.49, "HSE06": -0.49, "PBEsol": -0.61}, {"member": "amorphous SiO₂ with 4.1 Si–CH₃ per nm²", "note": "1s of C in CH3, bonded to 3 H, and to Si of the surface; counted from free GaMe3's C bonded to 3 H and Ga; its sort is unchecked against measurements", "r²SCAN": -0.3, "HSE06": -0.27, "PBEsol": -0.41}], "agreement": {"margin": 0.1, "all methods": {"on_each_member's_sign": {"agree": 8, "disagree": 0}, "on_each_pair's_order": {"agree": 19, "disagree": 0, "too_close_to_tell": 9}}, "PBEsol against r²SCAN": {"on_each_member's_sign": {"agree": 8, "disagree": 0}, "on_each_pair's_order": {"agree": 20, "disagree": 0, "too_close_to_tell": 8}, "mean_difference": 0.0562, "mean_absolute_difference_as_percent_of_the_mean_size": 16.1, "mean_absolute_difference_in_changes_between_members_as_percent_of_their_mean_size": 23.1}, "RPBE against r²SCAN": {"on_each_member's_sign": {"agree": 6, "disagree": 0}, "on_each_pair's_order": {"agree": 11, "disagree": 0, "too_close_to_tell": 4}, "mean_difference": -0.102, "mean_absolute_difference_as_percent_of_the_mean_size": 12.6, "mean_absolute_difference_in_changes_between_members_as_percent_of_their_mean_size": 7.2}, "HSE06 against r²SCAN": {"on_each_member's_sign": {"agree": 2, "disagree": 0}, "on_each_pair's_order": {"agree": 1, "disagree": 0}, "mean_difference": 0.015, "mean_absolute_difference_as_percent_of_the_mean_size": 3.8, "mean_absolute_difference_in_changes_between_members_as_percent_of_their_mean_size": 15.8}}}, {"quantity": "shift from the substrate's own line, of a surface atom that the species has changed, in eV", "methods_and_checks": ["Plane-wave PAW DFT in VASP 6.6.1, as the difference of total energies with and without a core hole, corrected on a surface for the hole's periodic images. Each functional takes the same structure, which r²SCAN+rVV10 in our DFT code relaxed, mostly from a learned potential's proposal. Each element's binding energies are tied to one measured line, so the functionals' agreement on their size shows little, and it's their changes between members that test them. The runs have a frozen core, and on our test molecules r²SCAN's 2p shifts of Al, Si, P and S were on average 6 to 7% larger than all-electron PySCF's, by up to 0.6 eV, and some metals' were off by as large a share or more. A small shift whose initial- and final-state parts nearly cancel can be off by a larger one. A member with unlike atoms of an element gives the sort that its note names. Unless the quantity names an element, that atom can be of another element from one member to the next, as the one that binds comes first. Outside metals each face has its own zero, its vacuum level, so a change of binding energy between faces includes that of their potentials, and spectra wouldn't show it as it stands. Members can differ in their site and coverage, and their own records have the known errors."], "members": [{"member": "bare Co(0001)", "note": "2p3/2 of surface Co bonded to 9 Co, and to C of the species; its own record has a doubt; its sort is unchecked against measurements", "r²SCAN": -0.05, "RPBE": -0.14, "PBEsol": -0.15}, {"member": "bare Ru(0001)", "note": "3d5/2 of surface Ru bonded to 9 Ru, and to C of the species; its sort is unchecked against measurements", "r²SCAN": -0.21, "RPBE": -0.2, "PBEsol": -0.18}, {"member": "Ru(0001), with a quarter layer of O in hcp hollows (2×2)", "note": "3d5/2 of surface Ru bonded to 9 Ru, and to C of the species; its sort is unchecked against measurements", "r²SCAN": -0.37, "RPBE": -0.34, "PBEsol": -0.33}, {"member": "bare Mo(110)", "note": "3d5/2 of surface Mo bonded to 10 Mo, and to C of the species; its sort is unchecked against measurements", "r²SCAN": -0.15, "RPBE": -0.17, "PBEsol": -0.16}, {"member": "Mo(110), with half a layer of O in threefold hollows (2×1)", "note": "3d5/2 of surface Mo bonded to O and 10 Mo, and to C of the species; its sort is unchecked against measurements", "r²SCAN": 0.26, "RPBE": 0.22, "PBEsol": 0.21}, {"member": "bare W(110)", "note": "4f7/2 of surface W bonded to 10 W, and to C of the species; its sort is unchecked against measurements", "r²SCAN": -0.19, "RPBE": -0.18, "PBEsol": -0.17}, {"member": "Si(100)-(2×1), with one H on each dimer atom", "note": "2p3/2 of surface Si bonded to H and 2 Si, and to C of the species; its sort is unchecked against measurements", "r²SCAN": 0.55, "HSE06": 0.53, "PBEsol": 0.44}, {"member": "amorphous SiO₂ with 4.1 Si–CH₃ per nm²", "note": "2p3/2 of surface Si bonded to 2 O and C, and to C of the species; its sort is unchecked against measurements", "r²SCAN": -1.27, "HSE06": -1.26, "PBEsol": -1.17}], "agreement": {"margin": 0.1, "all methods": {"on_each_member's_sign": {"agree": 7, "disagree": 0, "too_close_to_tell": 1}, "on_each_pair's_order": {"agree": 22, "disagree": 0, "too_close_to_tell": 6}}, "PBEsol against r²SCAN": {"on_each_member's_sign": {"agree": 7, "disagree": 0, "too_close_to_tell": 1}, "on_each_pair's_order": {"agree": 22, "disagree": 0, "too_close_to_tell": 6}, "mean_difference": -0.01, "mean_absolute_difference_as_percent_of_the_mean_size": 15.1, "mean_absolute_difference_in_changes_between_members_as_percent_of_their_mean_size": 14.9}, "RPBE against r²SCAN": {"on_each_member's_sign": {"agree": 5, "disagree": 0, "too_close_to_tell": 1}, "on_each_pair's_order": {"agree": 9, "disagree": 0, "too_close_to_tell": 6}, "mean_difference": -0.0167, "mean_absolute_difference_as_percent_of_the_mean_size": 16.3, "mean_absolute_difference_in_changes_between_members_as_percent_of_their_mean_size": 21.3}, "HSE06 against r²SCAN": {"on_each_member's_sign": {"agree": 2, "disagree": 0}, "on_each_pair's_order": {"agree": 1, "disagree": 0}, "mean_difference": -0.005, "mean_absolute_difference_as_percent_of_the_mean_size": 1.6, "mean_absolute_difference_in_changes_between_members_as_percent_of_their_mean_size": 1.6}}}, {"quantity": "Ga 2p3/2 binding energy from the clean face's vacuum level, in eV", "methods_and_checks": ["Plane-wave PAW DFT in VASP 6.6.1, as the difference of total energies with and without a core hole, corrected on a surface for the hole's periodic images. Each functional takes the same structure, which r²SCAN+rVV10 in our DFT code relaxed, mostly from a learned potential's proposal. Each element's binding energies are tied to one measured line, so the functionals' agreement on their size shows little, and it's their changes between members that test them. The runs have a frozen core, and on our test molecules r²SCAN's 2p shifts of Al, Si, P and S were on average 6 to 7% larger than all-electron PySCF's, by up to 0.6 eV, and some metals' were off by as large a share or more. A small shift whose initial- and final-state parts nearly cancel can be off by a larger one. A member with unlike atoms of an element gives the sort that its note names. Unless the quantity names an element, that atom can be of another element from one member to the next, as the one that binds comes first. Outside metals each face has its own zero, its vacuum level, so a change of binding energy between faces includes that of their potentials, and spectra wouldn't show it as it stands. Members can differ in their site and coverage, and their own records have the known errors."], "members": [{"member": "Si(100)-(2×1), with one H on each dimer atom", "note": "2p3/2 of Ga in C2H6Ga, bonded to 2 C, and to Si of the surface; its sort is unchecked against measurements", "r²SCAN": 1121.98, "HSE06": 1121.98, "PBEsol": 1121.83}, {"member": "amorphous SiO₂ with 4.1 Si–CH₃ per nm²", "note": "2p3/2 of Ga in C2H6Ga, bonded to 2 C, and to O of the surface; its sort is unchecked against measurements", "r²SCAN": 1123.15, "HSE06": 1123.21, "PBEsol": 1122.98}], "agreement": {"margin": 0.1, "all methods": {"on_each_member's_sign": {"agree": 2, "disagree": 0}, "on_each_pair's_order": {"agree": 1, "disagree": 0}}, "HSE06 against r²SCAN": {"on_each_member's_sign": {"agree": 2, "disagree": 0}, "on_each_pair's_order": {"agree": 1, "disagree": 0}, "mean_difference": 0.03, "mean_absolute_difference_as_percent_of_the_mean_size": 0.0, "mean_absolute_difference_in_changes_between_members_as_percent_of_their_mean_size": 5.1}, "PBEsol against r²SCAN": {"on_each_member's_sign": {"agree": 2, "disagree": 0}, "on_each_pair's_order": {"agree": 1, "disagree": 0}, "mean_difference": -0.16, "mean_absolute_difference_as_percent_of_the_mean_size": 0.0, "mean_absolute_difference_in_changes_between_members_as_percent_of_their_mean_size": 1.7}}}, {"quantity": "C 1s binding energy from the clean face's vacuum level, in eV", "methods_and_checks": ["Plane-wave PAW DFT in VASP 6.6.1, as the difference of total energies with and without a core hole, corrected on a surface for the hole's periodic images. Each functional takes the same structure, which r²SCAN+rVV10 in our DFT code relaxed, mostly from a learned potential's proposal. Each element's binding energies are tied to one measured line, so the functionals' agreement on their size shows little, and it's their changes between members that test them. The runs have a frozen core, and on our test molecules r²SCAN's 2p shifts of Al, Si, P and S were on average 6 to 7% larger than all-electron PySCF's, by up to 0.6 eV, and some metals' were off by as large a share or more. A small shift whose initial- and final-state parts nearly cancel can be off by a larger one. A member with unlike atoms of an element gives the sort that its note names. Unless the quantity names an element, that atom can be of another element from one member to the next, as the one that binds comes first. Outside metals each face has its own zero, its vacuum level, so a change of binding energy between faces includes that of their potentials, and spectra wouldn't show it as it stands. Members can differ in their site and coverage, and their own records have the known errors."], "members": [{"member": "Si(100)-(2×1), with one H on each dimer atom", "note": "1s of C in CH3, bonded to 3 H, and to Si of the surface; its sort is unchecked against measurements", "r²SCAN": 289.09, "HSE06": 289.1, "PBEsol": 289.06}, {"member": "amorphous SiO₂ with 4.1 Si–CH₃ per nm²", "note": "1s of C in CH3, bonded to 3 H, and to Si of the surface; its sort is unchecked against measurements", "r²SCAN": 289.28, "HSE06": 289.32, "PBEsol": 289.27}], "agreement": {"margin": 0.1, "all methods": {"on_each_member's_sign": {"agree": 2, "disagree": 0}, "on_each_pair's_order": {"agree": 1, "disagree": 0}}, "HSE06 against r²SCAN": {"on_each_member's_sign": {"agree": 2, "disagree": 0}, "on_each_pair's_order": {"agree": 1, "disagree": 0}, "mean_difference": 0.025, "mean_absolute_difference_as_percent_of_the_mean_size": 0.0, "mean_absolute_difference_in_changes_between_members_as_percent_of_their_mean_size": 15.8}, "PBEsol against r²SCAN": {"on_each_member's_sign": {"agree": 2, "disagree": 0}, "on_each_pair's_order": {"agree": 1, "disagree": 0}, "mean_difference": -0.02, "mean_absolute_difference_as_percent_of_the_mean_size": 0.0, "mean_absolute_difference_in_changes_between_members_as_percent_of_their_mean_size": 10.5}}}]}